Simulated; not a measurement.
{"formula": "Rb2KPaSe4", "space_group": "P2/m", "property": "electric field gradients and quadrupole couplings", "method": {"name": "r²SCAN+rVV10", "program": "dft", "known_error": "In our tests on 74 crystals, 83 quadrupole couplings of various elements lay typically 10% from the measured ones, and within 25% four times in five, though small ones can be far off."}, "notes": ["The gradients are for atoms at rest. Vzz is the tensor's principal value of largest size. A coupling is the size of eQVzz/h, for the isotope's tabulated quadrupole moment Q (Stone, IAEA, INDC(NDS)-0833, 2021). A site's number counts its element's sites in the structure's order. The gradients are calculated with harder PAW data than usual, which can change the gradients at elements other than Pa by about a tenth.", "Spin–orbit coupling is left out, which can move the gradients at and beside Pa. In our tests it moved some heavy elements' by next to nothing, and Bi's in Bi₂Se₃ by over half.", "The remaining notes are on the crystal's structure and ground state.", "Few compounds of Pa have been made, so a missing competing phase is likelier than usual.", "The gap in r²SCAN+rVV10 is typically 20 to 30% too narrow, by our tests.", "With spin–orbit coupling a gap in r²SCAN+rVV10 is usually too narrow, so it needn't be nearer the real one than the gap without."], "caution": "Some of these results are doubtful; see the notes after them.", "structure": {"cell": {"a": 7.877, "b": 4.364, "c": 8.149, "beta": 107.56}, "sites": [["Rb", "1a", 0, 0, 0], ["Rb", "1e", 0.5, 0.5, 0], ["K", "1f", 0, 0.5, 0.5], ["Pa", "1g", 0.5, 0, 0.5], ["Se", "2m", 0.286, 0, 0.7016], ["Se", "2n", 0.2985, 0.5, 0.3043]], "relaxed_in": "r²SCAN+rVV10", "starting_structure": "a calculated one from the Alexandria database"}, "values": {"sites": {"Rb1": {"Vzz_1e21_V_per_m2": -3.13, "asymmetry": 0.57, "isotope": "87Rb", "quadrupole_coupling_size_MHz": 10.1, "highest_NQR_line_MHz": 5.33}, "Rb2": {"Vzz_1e21_V_per_m2": -5.41, "asymmetry": 0.52, "isotope": "87Rb", "quadrupole_coupling_size_MHz": 17.4, "highest_NQR_line_MHz": 9.11}, "K": {"Vzz_1e21_V_per_m2": -1.52, "asymmetry": 0.8, "isotope": "39K", "quadrupole_coupling_size_MHz": 2.22, "highest_NQR_line_MHz": 1.22}, "Pa": {"Vzz_1e21_V_per_m2": -27.8, "asymmetry": 0.89, "Vzz_axis": "towards a neighbouring Se"}, "Se1": {"Vzz_1e21_V_per_m2": -2.57, "asymmetry": 0.03}, "Se2": {"Vzz_1e21_V_per_m2": -9.0, "asymmetry": 0.06}}}, "ground_state": {"method": "r²SCAN+rVV10", "program": "dft", "energy_above_hull_meV_per_atom": 27, "magnetic_order": "none"}, "notes_on_the_results": {"notes": ["Where the asymmetry is near 1, Vzz's sign and axis say little."]}, "run_times": {"this_property": ["r²SCAN+rVV10 single point with electric field gradients (8 atoms, 144 k-points, 800 eV cutoff): 84 s on 4 vCPUs (Intel Xeon)."]}}